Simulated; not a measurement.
{"film": "Ir", "face": "Ir(111)", "precursor": "Ir(MeCp)(cod)", "co_reactants": ["N2O"], "abbreviations": {"MeCpH": "1-methylcyclopentadiene, C6H8", "MeCp": "methylcyclopentadienyl, C6H7", "cod": "1,5-cyclooctadiene, C8H12"}, "about": "A calculated cycle of thermal atomic layer deposition (ALD), in growth on one face of the film itself, so it says nothing of nucleation on another material. Its values are calculated, and use a measurement only where they say so. The precursor and the process may never have been tried, and volatility wasn't calculated. * marks an adsorbed species, (g) a gas and (s) a solid. Formulas show which atoms are joined, and no multiple bonds.", "caveat": "In rev-vdW-DF2's tests of this slab with Cl, CO and an adatom, a finer k-mesh than the energies' moved an energy of adsorption by up to 0.02 eV (1.0%), a wider cell (where the site was the same) by 0.05 eV (2.3%), and more held layers by 0.06 eV (2.9%), where the percentages are of those energies' mean size.", "series": ["Thermal ALD on Ir(111) with N2O, in which the metal's precursor changes", "Thermal ALD on Ir(111) from Ir(MeCp)(cod), in which the co-reactant changes", "Thermal ALD from Ir(MeCp)(cod) and N2O, in which the film or its face changes"], "conditions": "Ir(MeCp)(cod) at 10 Pa for 2 s, then N2O at 100 Pa for 10 s, each followed by 5 s in vacuum.", "method": {"slab": "The slab was cut from the crystal at rev-vdW-DF2's lattice (a = 3.859 Å), and is 11.1 Å thick, with its lowest 67% of atoms held.", "dft": "Plane-wave PAW DFT in our DFT code. Each adsorbed fragment and each step was calculated alone on a slab about 11 to 14 Å wide. Learned potentials proposed poses and paths, and rev-vdW-DF2 gave the structures and the adsorbates' harmonic vibrations. r²SCAN+rVV10, optB88-vdW and RPBE are single points on those. optB88-vdW is close kin to rev-vdW-DF2, so their agreement shows little. RPBE has no dispersion, and can leave a molecule unbound on those structures, which acts as a false barrier to its landing, so its kinetics means little for bulky precursors.", "network": "The steps were listed by rule: the loss of each ligand, the scissions of small fragments, chosen transfers of H and of ligands, and the ways to volatile products. A step outside that list may be faster. A metal complex or silane that any of our cycles doses is taken only in the pose in which it lands, even where a step makes it on the face. Some have a form that is lower by 0.2 to about 2 eV, so such a step can be far too slow. A larger ligand breaks down only by the one or two routes that a rough search with the learned potential PET-MAD found easiest, and takes H in one order. That choice matters: for one Ru precursor, adding other cycles' carbon fragments cut the growth 7 to 600 times, and the precursor's own deposition thousands of times.", "rates": "Harmonic transition-state theory, on the adsorbates' own modes less a saddle's lowest, with those under 50 cm⁻¹ raised to that, and ideal gases with their full entropy. There's no tunnelling, and equivalent paths count once. Diffusion and a molecule's landing in its adsorbed state are assumed to have no barrier. An atom joins or leaves a solid, with no barrier, as a bare adatom. On a flat face a lone one usually lies well above the solid, so the last ligand may leave more easily at a real step or island. A metal atom can also do so with one of the face's O, as at a kink, and in a further run with one halogen. Either can give etching, which may or may not be real. Where DFT's layers of a compound film's own elements, or of Al or Zn, gather into islands, atoms also pass straight between those and the solids, which can speed etching as well as growth, though a step's values are a lone adatom's. Other atoms first have to leave theirs.", "simulation": "Our own mean-field rate equations, with 15 sites a nm² and nothing fitted to measurements, ran from the clean face for up to 100 cycles. Residues can go on building up for thousands, so even a growth that isn't marked as still changing may later fall, or stop. By-products never return, one with a metal, Si or B but no C or H leaves no faster than its vapour pressure in that functional allows (where it isn't also a reactant, and the calculated solids and 100 Pa of O2 can make it up; RPBE's is often many powers of ten above the others', and can give false etching), and the face keeps its structure. In a cycle, residues stay on top and block the face, and a solid that their chemical potentials favour is only noted. The precursor was also run by itself, on the steps that all its cycles on this face share, and once more with its metal's carbides, nitrides, oxides and phosphides free to grow and one atomic layer of the film within reach. Any carbon of its own can also become graphite, with no barrier, in a third such run, and in no other. In those three its own O, and its N except on a nitride, are crowded as its other fragments are. No other solid has a surface of its own, so the model can miss the growth of an oxide that ends a real window. The cycles ended sooner only where they repeated exactly, or were very slow to integrate. Any others are marked as still changing if their deposit varied by over 5% plus 0.005 atoms a nm² in the last 30, unless they swing. A swing's mean can depend on the time steps. Bare foreign adatoms that are under 1e-20 a site name no solid, unless the face also holds islands of them, or bare carbon chains.", "crowding": "A fragment's binding weakens as in DFT's layers of it, or of one with the same two or more atoms other than H, and steeply beyond the densest, which a small cell can make too sharp for a large ligand. Any other, and NH3, is raised by the layer's spreading pressure times its van der Waals footprint, and if it's volatile by at most its binding. Any attraction in DFT's layers is left out, unless single atoms gather into islands. A gas with a calculated vapour pressure counts as volatile above 1e-4 Pa, a sharp switch that can itself start or stop the growth. Only this cycle's own layers lend their curves, so another cycle on this face may crowd the same fragment differently. A molecule that may lie on top of the layer takes almost no room, so one that evaporates slowly can pile up past a layer. A metal complex's saddle is raised as its reactants are, and any other by the mean of its two sides. There are no hydrogen bonds between unlike species, so NH3 and H2O are hindered too much. In 5678 of our rev-vdW-DF2 calculations of a fragment or a saddle in a layer of another, made after this rule was chosen, the mean rise was 0.52 eV, and 0.80 eV by this rule, whose mean error was 0.50 eV (77% of the rises' mean size). 40% of those layers were of O, CO, Cl or F, and 75% on pure metals. A full layer can jam, since a step's products need their whole size in it, which can give a false lack of growth. Growth can be very sensitive to those sizes: making one residue 7% smaller cut one cycle's a hundredfold, and giving fragments that differ only in H their own sizes, in place of one, moved some onsets by over 200 K, in several functionals alike. The model also assumes that H crowds only H, that bare metal atoms crowd only each other, that a co-reactant's own O, N, halogen, Si, B, Al or Zn species crowd only each other (but for O beside a halide or oxide precursor), and that all the rest crowd each other. In DFT's layers those groups do crowd each other. The assumption stands in for a real layer's defects and for reactions on top of it, so the groups' amounts can add up to more than a real face holds. One further run has a single group. Where a layer was calculated in two cells, and its lone fragment binds more strongly in the wider one than in the narrower, that gain counts as part of the crowding here, also for the fragments that take its curve, and so isn't in the printed steps."}, "checks_against_measurements": ["This model missed our pass mark against published processes (70% of each outcome right, and temperatures within 50 K, better than guessing their median and 75% in order). So did an earlier version, whose cases guided its changes. It ran at its own doses, on flat faces, and is fitted to no case, but wasn't built blind to any. Growth counted, self-limited or not, at any temperature that the paper tried, unless one foreign solid stayed favoured. The figures are rev-vdW-DF2's. Its new cases are too few for a pass. Of 6 processes that grew the metal, it grew it in 3, but all of those are just old cases with one more dose. In 6 that grew an oxide or a nitride, it grew no metal, but nothing else either. For 7 precursors, its temperatures of decomposition were a mean 219 K from the published ones (42% of the absolute temperature; +162 K with its sign), or 120 K (23%; +40 K) if their carbon can become graphite, against 85 K for guessing their median. Many of the published ones are only upper bounds, and one is disputed. On the old cases, which are no test of the changes, it grew the metal in 19 of the 24 that did (RPBE in 4, and rev-vdW-DF2 in 2 if every adsorbate crowds every other), and wrongly in 3 of the 11 that didn't. It was off by 78 K (16%; +58 K) in 18 lowest reported temperatures of growth, against 47 K for guessing, and by 267 K (50%; +255 K) in 8 of decomposition, or 126 K (24%; +37 K) with graphite, against 86 K. Temperatures outside 50 to 650 °C count as those ends, and without graphite 9 of the 15 precursors didn't decompose below 650 °C. Most of the processes that grew the metal burn the ligands of Ru, Rh or Ir, and none confirms the model's growth from a chloride, or of a silicide or an aluminide.", "Against the tabulated enthalpies of 26 whole reactions of 12 precursors (halides, carbonyls and RuO₄), for each molecule of precursor, the mean absolute error was 1.57 eV (47% of the mean size) in rev-vdW-DF2, 1.59 (47%) in r²SCAN+rVV10, 1.94 (57%) in optB88-vdW and 1.76 (52%) in RPBE. Every one was too far uphill in every method, so the methods' spread doesn't show this error. VASP repeated three of them in all but RPBE, and was a further 0.05 to 0.36 eV uphill (2% to 13% of the error). In rev-vdW-DF2, 93 differences between them of over 0.3 eV (5.1 on average) were 15% off, and 95% had the right sign. So rev-vdW-DF2 missed our pass mark (0.5 eV and 15%). For 3 that burn two precursors' ligands, the mean absolute error was 5.53 eV (8.9% of the mean size) in rev-vdW-DF2, 4.46 (7.1%) in r²SCAN+rVV10, 5.67 (9.1%) in optB88-vdW and 4.88 (7.8%) in RPBE. So rev-vdW-DF2 missed our pass mark (the same).", "Against 15 barriers of small molecules on Ru, Rh, Ir and NiAl, derived from measurements (three are those of functionals that match molecular beams, one of them RPBE), the mean absolute error was 0.41 eV (46% of the mean size) in rev-vdW-DF2, 0.50 (55%) in r²SCAN+rVV10, 0.35 (39%) in optB88-vdW and 0.16 (18%) in RPBE. On average rev-vdW-DF2 put the 7 from the gas 0.56 eV (77%) too low, the 5 splittings on the surface 0.29 eV (31%) too low and the 3 recombinations 0.28 eV (22%) too high. In rev-vdW-DF2, 29 differences between them of over 0.2 eV (0.87 on average) were 58% off, and 86% had the right sign. So rev-vdW-DF2 missed our pass mark (0.2 eV and 25%, with differences under 50% off and 85% right in sign). RPBE met it. Trends between faces are barely tested. No measured case had a halogen, a precursor or a large ligand, or was on Mo or a silicide.", "Against 9 binding energies of H, O and small molecules on Ru, Rh and Ir, derived from measurements, the mean absolute error was 0.33 eV (29% of the mean size) in rev-vdW-DF2, 0.49 (43%) in r²SCAN+rVV10, 0.33 (29%) in optB88-vdW and 0.29 (25%) in RPBE. In rev-vdW-DF2, all of them were too strong. RPBE's error is mostly that of NH₃ and two alkanes, which it binds too weakly or not at all. In rev-vdW-DF2, 7 differences between them of over 0.2 eV (0.61 on average) were 25% off, and 100% had the right sign. So rev-vdW-DF2 missed our pass mark (0.2 eV and 25%, with differences under 50% off and 85% right in sign). Trends between faces are barely tested. No measured case had a halogen, a precursor or a large ligand, or was on Mo or a compound."], "this_network": {"fragments": 131, "steps": {"with a saddle": 218, "with no saddle on their lowest proposed path": 1, "with an estimated top": 7, "left out for want of a value": 1}, "layers": 18, "left_out": ["CH3CH* + O* → CH3C* + OH*"]}, "how_steps_are_given": "Each functional's list is the reaction energy and the barrier (electronic, in eV), and log10 of the rate constant per second at 200, 300 and 400 °C. All are for the bare face, and count from reactants that lie apart, so crowding changes them. A rate is the constant times each reactant's coverage, and a landing's is for one site at its dose's pressure. The bonds and the prefactor are rev-vdW-DF2's, and the prefactor goes with the electronic barrier at 300 °C. The lists of fastest steps rank only scissions, chosen transfers and desorption, and not additions or most other reverse steps, which may be faster.", "cycle": {"simulation": "rev-vdW-DF2's at 350 °C", "outcome": "self-limited growth", "its last cycle's balance for each Ir atom, to two figures, without traces but with side reactions, which an endless supply of gas can make huge": "1.3 Ir(MeCp)(cod)(g) + 48 N2O(g) → Ir(s) + 0.29 IrO3(g) + 18 CO2(g) + 2.1 H2(g) + 48 N2(g) + 0.73 O2(g) + 10 H2O(g)", "route": "One closed route along that cycle's net flows, for one unit of Ir. Others run beside it, so its net reaction needn't be the balance.", "net": {"reaction": "Ir(MeCp)(cod)(g) + 75/2 N2O(g) → Ir(s) + 14 CO2(g) + 75/2 N2(g) + 19/2 H2O(g)", "electronic energy, and free energy at 200, 300 and 400 °C with each gas at 1 bar, in eV": {"rev-vdW-DF2": [-88.35, -106.43, -109.85, -113.33], "r²SCAN+rVV10": [-92.7, -110.78, -114.2, -117.68], "optB88-vdW": [-91.6, -109.68, -113.1, -116.58], "RPBE": [-91.92, -110.0, -113.42, -116.9]}, "agreement": "The functionals agree on the sign at 300 °C, where they differ by up to 4.35 eV, or 4% of its mean size.", "by_other_methods": {"about": "Enthalpy at 298 K, partly from measurement. The gases and the solid's free atoms are in each method, in Gaussians, with rev-vdW-DF2's vibrations. The atoms condense by their elements' measured enthalpies of sublimation (CRC Handbook, 2000), and a compound forms from its elements in rev-vdW-DF2. It has no spin–orbit coupling, whose lowering of a heavy atom would put deposition further downhill. No rate or simulation uses it. Against the tabulated enthalpies of 12 reductions of gaseous halides and oxides by H₂, the mean absolute error was 0.46 eV (20% of the mean size) in ωB97M-V, 0.55 (23%) in ωB97M(2) and 0.35 (15%) in CCSD(T). So ωB97M-V missed our pass mark (0.5 eV and 15%). On the 26 reactions by which the slabs' methods were checked, the mean absolute error was 0.72 eV (21% of the mean size) in ωB97M-V, 0.85 (25%) in ωB97M(2) and 0.32 (9.4%) in CCSD(T). On the 3 that burn ligands, the mean absolute error was 1.68 eV (2.7% of the mean size) in ωB97M-V, 1.68 (2.7%) in ωB97M(2) and 0.32 (2.1%) in CCSD(T) (on the 1 that gave a value). No scored case had Rh or Ir.", "enthalpy_at_25_°C_eV": {"CCSD(T)": -115.95, "ωB97M-V": -115.75, "ωB97M(2)": -113.65}}}, "doses": [{"dose": "Ir(MeCp)(cod)", "sum": "Ir(MeCp)(cod)(g) + 35/6 O* → Ir(s) + CCHCHCHC* + 2 CCHCHC* + 1/3 CCHC* + 35/6 H2O(g)", "steps": [{"step": "Ir(MeCp)(cod)(g) → Ir(MeCp)(cod)*", "rev-vdW-DF2": [-1.29, 0.0, 3.6, 3.6, 3.5], "r²SCAN+rVV10": [-1.65, 0.0, 3.6, 3.6, 3.5], "optB88-vdW": [-1.37, 0.0, 3.6, 3.6, 3.5], "RPBE": [0.44, 0.44, -6.0, -5.1, -4.5]}, {"step": "Ir(MeCp)(cod)* → Ir(cyclo[CCH2CH2CHCHCH2CH2CH])(MeCp)* + H*", "note": "Its lowest proposed path had no saddle. Any further barrier is the height of a pose on that path over the lowest one.", "rev-vdW-DF2": [-2.64, 10.0, 10.4, 10.7], "r²SCAN+rVV10": [-3.0, 0.13, 12.0, 12.0, 12.1], "optB88-vdW": [-2.48, 0.55, 7.5, 8.3, 8.9], "RPBE": [-1.18, 1.57, -3.4, -0.6, 1.3], "log10_prefactor": 13.1}, {"step": "Ir(cyclo[CCH2CH2CHCHCH2CH2CH])(MeCp)* → Ir(MeCp)* + cyclo[CCH2CH2CHCHCH2CH2CH]*", "note": "Its top isn't a converged saddle, but is held where a learned potential's was.", "rev-vdW-DF2": [0.08, 1.78, -4.5, -1.2, 1.1], "r²SCAN+rVV10": [0.06, 1.84, -5.1, -1.7, 0.7], "optB88-vdW": [0.09, 1.72, -3.8, -0.7, 1.6], "RPBE": [-0.41, 1.53, -1.9, 0.9, 2.9], "log10_prefactor": 14.4}, {"step": "cyclo[CCH2CH2CHCHCH2CH2CH]* → cyclo[CCH2CH2CHCCH2CH2CH]* + H*", "rev-vdW-DF2": [-0.47, 0.14, 12.6, 12.7, 12.7], "r²SCAN+rVV10": [-0.57, 0.07, 13.0, 13.1, 13.1], "optB88-vdW": [-0.37, 0.25, 11.4, 11.7, 11.8], "RPBE": [-0.28, 0.3, 10.9, 11.2, 11.5], "bonds_at_the_saddle": "C–H 1.40 Å", "log10_prefactor": 13.9}, {"step": "cyclo[CCH2CH2CHCCH2CH2CH]* → cyclo[CCH2CH2CHCCHCH2CH]* + H*", "rev-vdW-DF2": [-0.38, 0.32, 10.5, 11.0, 11.3], "r²SCAN+rVV10": [-0.43, 0.3, 10.7, 11.1, 11.4], "optB88-vdW": [-0.33, 0.41, 9.6, 10.2, 10.7], "RPBE": [-0.3, 0.4, 9.7, 10.3, 10.7], "bonds_at_the_saddle": "C–H 1.51 Å", "log10_prefactor": 13.8}, {"step": "cyclo[CCH2CH2CHCCHCH2CH]* → cyclo[CCCH2CH2CCHCH2CH]* + H*", "rev-vdW-DF2": [-0.29, 0.32, 10.6, 11.1, 11.4], "r²SCAN+rVV10": [-0.42, 0.21, 11.7, 12.0, 12.2], "optB88-vdW": [-0.24, 0.41, 9.7, 10.3, 10.8], "RPBE": [-0.27, 0.36, 10.2, 10.8, 11.2], "bonds_at_the_saddle": "C–H 1.46 Å", "log10_prefactor": 13.9}, {"step": "cyclo[CCCH2CH2CCHCH2CH]* → cyclo[CCCH2CH2CCCH2CH]* + H*", "rev-vdW-DF2": [-0.07, 0.69, 6.9, 8.0, 8.8], "r²SCAN+rVV10": [-0.18, 0.62, 7.6, 8.6, 9.3], "optB88-vdW": [-0.02, 0.77, 6.0, 7.3, 8.2], "RPBE": [-0.04, 0.74, 6.3, 7.5, 8.4], "bonds_at_the_saddle": "C–H 1.39 Å", "log10_prefactor": 14.0}, {"step": "cyclo[CCCH2CH2CCCH2CH]* → CCH2CH2CCCH2CHC*", "rev-vdW-DF2": [-0.8, 1.03, 2.8, 4.6, 5.9], "r²SCAN+rVV10": [-0.93, 1.01, 2.9, 4.7, 6.0], "optB88-vdW": [-0.78, 1.07, 2.3, 4.3, 5.6], "RPBE": [-0.93, 1.03, 2.8, 4.6, 5.9], "bonds_at_the_saddle": "C–C 1.93 Å", "log10_prefactor": 13.6}, {"step": "CCH2CH2CCCH2CHC* → CCH2CH2CCCHCHC* + H*", "rev-vdW-DF2": [0.07, 1.09, 3.6, 5.4, 6.6], "r²SCAN+rVV10": [0.11, 1.2, 2.4, 4.3, 5.7], "optB88-vdW": [0.02, 1.11, 3.4, 5.1, 6.4], "RPBE": [0.02, 1.12, 3.2, 5.0, 6.3], "bonds_at_the_saddle": "C–H 1.46 Å", "log10_prefactor": 14.9}, {"step": "CCH2CH2CCCHCHC* → CCH2CH2C* + CCHCHC*", "rev-vdW-DF2": [-0.35, 1.54, -2.4, 0.3, 2.3], "r²SCAN+rVV10": [-0.51, 1.61, -3.2, -0.3, 1.7], "optB88-vdW": [-0.17, 1.6, -3.1, -0.3, 1.8], "RPBE": [-0.23, 1.59, -3.0, -0.1, 1.9], "bonds_at_the_saddle": "C–C 1.94 Å", "log10_prefactor": 13.9}, {"step": "Ir(MeCp)* → Ir(cyclo[C(CH2)CHCHCHCH])* + H*", "rev-vdW-DF2": [0.12, 0.96, 3.4, 4.9, 6.0], "r²SCAN+rVV10": [0.01, 1.03, 2.7, 4.4, 5.5], "optB88-vdW": [0.18, 0.98, 3.2, 4.8, 5.9], "RPBE": [0.49, 1.1, 1.9, 3.7, 5.0], "bonds_at_the_saddle": "C–H 1.94 Å", "log10_prefactor": 13.4}, {"step": "Ir(cyclo[C(CH2)CHCHCHCH])* → Ir* + cyclo[C(CH2)CHCHCHCH]*", "rev-vdW-DF2": [0.07, 1.01, 1.9, 3.5, 4.7], "r²SCAN+rVV10": [0.05, 1.06, 1.4, 3.1, 4.4], "optB88-vdW": [0.14, 1.14, 0.5, 2.4, 3.8], "RPBE": [0.63, 1.66, -5.0, -2.1, -0.1], "bonds_at_the_saddle": "Ir–C 2.20 Å", "log10_prefactor": 12.5}, {"step": "cyclo[C(CH2)CHCHCHCH]* → cyclo[C(CH)CHCHCHCH]* + H*", "rev-vdW-DF2": [0.59, 1.1, 2.6, 4.4, 5.7], "r²SCAN+rVV10": [0.54, 1.11, 2.6, 4.4, 5.7], "optB88-vdW": [0.68, 1.21, 1.4, 3.4, 4.9], "RPBE": [0.67, 1.19, 1.7, 3.7, 5.1], "bonds_at_the_saddle": "C–H 1.51 Å", "log10_prefactor": 14.1}, {"step": "cyclo[C(CH)CHCHCHCH]* → cyclo[C(C)CHCHCHCH]* + H*", "rev-vdW-DF2": [0.02, 0.63, 7.7, 8.7, 9.4], "r²SCAN+rVV10": [-0.04, 0.61, 8.0, 8.9, 9.6], "optB88-vdW": [0.08, 0.71, 6.9, 8.0, 8.8], "RPBE": [0.07, 0.69, 7.1, 8.2, 9.0], "bonds_at_the_saddle": "C–H 1.49 Å", "log10_prefactor": 14.3}, {"step": "cyclo[C(C)CHCHCHCH]* → cyclo[C(C)CCHCHCH]* + H*", "rev-vdW-DF2": [0.34, 0.98, 4.6, 6.3, 7.4], "r²SCAN+rVV10": [0.34, 1.02, 4.2, 5.9, 7.1], "optB88-vdW": [0.28, 0.96, 4.9, 6.5, 7.6], "RPBE": [0.17, 0.84, 6.1, 7.5, 8.5], "bonds_at_the_saddle": "C–H 1.47 Å", "log10_prefactor": 14.9}, {"step": "cyclo[C(C)CCHCHCH]* → CCHCHCHCC*", "rev-vdW-DF2": [-0.29, 0.95, 4.1, 5.8, 7.0], "r²SCAN+rVV10": [-0.3, 1.03, 3.2, 5.1, 6.4], "optB88-vdW": [-0.37, 0.93, 4.3, 6.0, 7.2], "RPBE": [-0.51, 0.8, 5.7, 7.1, 8.2], "bonds_at_the_saddle": "C–C 1.96 Å", "log10_prefactor": 14.2}, {"step": "CCHCHCHCC* → CCHCHCHC* + C*", "rev-vdW-DF2": [-0.56, 0.9, 4.0, 5.6, 6.7], "r²SCAN+rVV10": [-0.75, 0.92, 3.8, 5.4, 6.6], "optB88-vdW": [-0.4, 1.0, 3.0, 4.8, 6.0], "RPBE": [-0.23, 1.04, 2.5, 4.4, 5.7], "bonds_at_the_saddle": "C–C 1.92 Å", "log10_prefactor": 13.5}, {"step": "CCH2CH2C* → CCH2CHC* + H*", "rev-vdW-DF2": [0.28, 0.99, 3.7, 5.4, 6.5], "r²SCAN+rVV10": [0.16, 0.93, 4.4, 5.9, 6.9], "optB88-vdW": [0.35, 1.08, 2.8, 4.6, 5.9], "RPBE": [0.43, 1.15, 2.1, 4.0, 5.3], "bonds_at_the_saddle": "C–H 1.63 Å", "log10_prefactor": 14.1}, {"step": "CCH2CHC* → CCHCHC* + H*", "rev-vdW-DF2": [-0.14, 0.8, 5.8, 7.1, 8.0], "r²SCAN+rVV10": [-0.23, 0.75, 6.4, 7.6, 8.4], "optB88-vdW": [-0.08, 0.9, 4.8, 6.2, 7.3], "RPBE": [-0.02, 0.93, 4.5, 6.0, 7.0], "bonds_at_the_saddle": "C–H 1.47 Å", "log10_prefactor": 14.1}, {"step": "C* + H* → CH*", "times": "1/3", "rev-vdW-DF2": [-0.47, 0.63, 6.5, 7.6, 8.4], "r²SCAN+rVV10": [-0.37, 0.68, 6.0, 7.2, 8.1], "optB88-vdW": [-0.5, 0.66, 6.2, 7.3, 8.2], "RPBE": [-0.54, 0.62, 6.6, 7.7, 8.5], "bonds_at_the_saddle": "C–H 1.53 Å", "log10_prefactor": 13.2}, {"step": "CH* + C* → CHC*", "times": "1/3", "rev-vdW-DF2": [0.72, 1.44, -2.3, 0.4, 2.3], "r²SCAN+rVV10": [0.79, 1.53, -3.2, -0.4, 1.6], "optB88-vdW": [0.68, 1.41, -2.0, 0.6, 2.5], "RPBE": [0.65, 1.41, -2.0, 0.7, 2.5], "bonds_at_the_saddle": "C–C 2.29 Å", "log10_prefactor": 13.0}, {"step": "CHC* + C* → CCHC*", "times": "1/3", "rev-vdW-DF2": [-0.1, 1.11, 1.5, 3.5, 5.0], "r²SCAN+rVV10": [0.05, 1.27, -0.2, 2.1, 3.7], "optB88-vdW": [-0.11, 1.09, 1.7, 3.7, 5.1], "RPBE": [-0.14, 1.11, 1.4, 3.4, 4.9], "bonds_at_the_saddle": "C–C 2.21 Å", "log10_prefactor": 13.2}, {"step": "Ir* → Ir(s)", "reaction_energy_eV": {"rev-vdW-DF2": -1.83, "r²SCAN+rVV10": -1.93, "optB88-vdW": -1.73, "RPBE": -1.72}}, {"step": "H* + O* → OH*", "times": "35/3", "rev-vdW-DF2": [0.26, 1.18, 1.0, 3.1, 4.6], "r²SCAN+rVV10": [0.29, 1.33, -0.6, 1.8, 3.5], "optB88-vdW": [0.25, 1.21, 0.7, 2.9, 4.4], "RPBE": [0.2, 1.17, 1.1, 3.2, 4.7], "bonds_at_the_saddle": "O–H 1.43 Å", "log10_prefactor": 13.5}, {"step": "2 OH* → H2O* + O*", "times": "35/6", "rev-vdW-DF2": [-0.49, 0.0, 13.0, 13.1, 13.1], "r²SCAN+rVV10": [-0.47, 0.0, 13.0, 13.1, 13.1], "optB88-vdW": [-0.48, 0.0, 13.0, 13.1, 13.1], "RPBE": [-0.58, 0.0, 13.0, 13.1, 13.1], "bonds_at_the_saddle": "O–H 1.23 Å, H–O 1.20 Å", "log10_prefactor": 13.1}, {"step": "H2O* → H2O(g)", "times": "35/6", "rev-vdW-DF2": [0.53, 0.53, 10.0, 10.8, 11.3], "r²SCAN+rVV10": [0.7, 0.7, 8.2, 9.3, 10.1], "optB88-vdW": [0.52, 0.52, 10.1, 10.9, 11.4], "RPBE": [0.08, 0.08, 13.0, 13.1, 13.1], "log10_prefactor": 15.5}]}, {"dose": "N2O", "sum": "CCHCHCHC* + 2 CCHCHC* + 75/2 N2O(g) + 1/3 CCHC* → 14 CO2(g) + 75/2 N2(g) + 11/3 H2O(g) + 35/6 O*", "steps": [{"step": "CCHCHC* → CHCHC* + C*", "times": "2", "rev-vdW-DF2": [0.53, 1.65, -3.9, -0.9, 1.2], "r²SCAN+rVV10": [0.42, 1.69, -4.3, -1.3, 0.9], "optB88-vdW": [0.54, 1.65, -4.0, -0.9, 1.2], "RPBE": [0.57, 1.69, -4.3, -1.2, 0.9], "bonds_at_the_saddle": "C–C 2.13 Å", "log10_prefactor": 13.6}, {"step": "N2O(g) → N2O*", "times": "75/2", "rev-vdW-DF2": [-0.56, 0.0, 5.1, 5.0, 5.0], "r²SCAN+rVV10": [-0.74, 0.0, 5.1, 5.0, 5.0], "optB88-vdW": [-0.59, 0.0, 5.1, 5.0, 5.0], "RPBE": [0.26, 0.26, -1.1, -0.5, -0.1]}, {"step": "CCHC* → CHC* + C*", "times": "1/3", "rev-vdW-DF2": [0.1, 1.2, 1.4, 3.6, 5.1], "r²SCAN+rVV10": [-0.05, 1.22, 1.3, 3.5, 5.0], "optB88-vdW": [0.11, 1.19, 1.5, 3.7, 5.2], "RPBE": [0.14, 1.25, 0.9, 3.2, 4.8], "bonds_at_the_saddle": "C–C 2.21 Å", "log10_prefactor": 14.2}, {"step": "N2O* → N2* + O*", "times": "75/2", "rev-vdW-DF2": [-2.32, 0.03, 12.9, 12.9, 12.9], "r²SCAN+rVV10": [-2.5, 0.05, 12.7, 12.8, 12.8], "optB88-vdW": [-2.36, 0.02, 13.0, 13.0, 13.1], "RPBE": [-2.34, 0.04, 12.8, 12.9, 12.9], "bonds_at_the_saddle": "N–O 1.50 Å", "log10_prefactor": 13.2}, {"step": "N2* → N2(g)", "times": "75/2", "rev-vdW-DF2": [0.62, 0.62, 9.5, 10.5, 11.2], "r²SCAN+rVV10": [0.77, 0.77, 8.0, 9.3, 10.1], "optB88-vdW": [0.6, 0.6, 9.8, 10.8, 11.4], "RPBE": [0.18, 0.18, 13.0, 13.1, 13.1], "log10_prefactor": 16.0}, {"step": "CCHCHCHC* + O* → CCHCH(O)CHC*", "rev-vdW-DF2": [0.71, 1.25, -1.2, 1.1, 2.8], "r²SCAN+rVV10": [0.72, 1.4, -2.8, -0.2, 1.6], "optB88-vdW": [0.77, 1.26, -1.2, 1.1, 2.7], "RPBE": [0.76, 1.26, -1.3, 1.0, 2.7], "bonds_at_the_saddle": "C–O 2.01 Å", "log10_prefactor": 12.1}, {"step": "CCHCH(O)CHC* → CCHCHO* + CHC*", "rev-vdW-DF2": [0.11, 0.87, 5.2, 6.7, 7.8], "r²SCAN+rVV10": [0.01, 0.9, 4.9, 6.5, 7.6], "optB88-vdW": [0.09, 0.84, 5.5, 7.0, 8.0], "RPBE": [-0.01, 0.87, 5.2, 6.8, 7.9], "bonds_at_the_saddle": "C–C 2.26 Å", "log10_prefactor": 14.4}, {"step": "CCHCHO* → CCHCO* + H*", "times": "3", "rev-vdW-DF2": [-0.08, 0.65, 7.9, 8.9, 9.6], "r²SCAN+rVV10": [-0.07, 0.68, 7.5, 8.5, 9.3], "optB88-vdW": [-0.04, 0.71, 7.1, 8.3, 9.1], "RPBE": [-0.16, 0.56, 8.8, 9.6, 10.2], "bonds_at_the_saddle": "C–H 1.46 Å", "log10_prefactor": 14.5}, {"step": "CCHCO* → CHC* + CO*", "times": "3", "rev-vdW-DF2": [-0.43, 0.69, 6.9, 8.1, 8.9], "r²SCAN+rVV10": [-0.61, 0.68, 7.0, 8.2, 9.0], "optB88-vdW": [-0.43, 0.67, 7.1, 8.3, 9.1], "RPBE": [-0.52, 0.69, 6.9, 8.2, 9.0], "bonds_at_the_saddle": "C–C 2.06 Å", "log10_prefactor": 14.2}, {"step": "CHC* → CH* + C*", "times": "13/3", "rev-vdW-DF2": [-0.72, 0.72, 5.1, 6.4, 7.3], "r²SCAN+rVV10": [-0.79, 0.73, 5.1, 6.4, 7.3], "optB88-vdW": [-0.68, 0.74, 5.0, 6.3, 7.2], "RPBE": [-0.65, 0.76, 4.8, 6.1, 7.1], "bonds_at_the_saddle": "C–C 2.29 Å", "log10_prefactor": 12.8}, {"step": "CH* → C* + H*", "times": "13/3", "rev-vdW-DF2": [0.47, 1.1, 2.6, 4.5, 5.8], "r²SCAN+rVV10": [0.37, 1.05, 3.2, 4.9, 6.2], "optB88-vdW": [0.5, 1.17, 1.9, 3.9, 5.3], "RPBE": [0.54, 1.17, 1.9, 3.9, 5.3], "bonds_at_the_saddle": "C–H 1.53 Å", "log10_prefactor": 14.2}, {"step": "CHCHC* + O* → CCHCHO*", "times": "2", "rev-vdW-DF2": [-0.27, 1.24, 0.0, 2.3, 3.9], "r²SCAN+rVV10": [-0.21, 1.4, -1.7, 0.9, 2.7], "optB88-vdW": [-0.34, 1.2, 0.5, 2.7, 4.2], "RPBE": [-0.44, 1.25, 0.0, 2.3, 3.9], "bonds_at_the_saddle": "C–O 2.19 Å", "log10_prefactor": 13.2}, {"step": "C* + O* → CO*", "times": "11", "rev-vdW-DF2": [-1.25, 1.87, -6.5, -3.0, -0.6], "r²SCAN+rVV10": [-1.18, 2.06, -8.5, -4.7, -2.0], "optB88-vdW": [-1.36, 1.87, -6.5, -3.0, -0.6], "RPBE": [-1.66, 1.83, -6.0, -2.6, -0.3], "bonds_at_the_saddle": "C–O 1.82 Å", "log10_prefactor": 13.4}, {"step": "CO* + O* → CO2*", "times": "14", "rev-vdW-DF2": [0.8, 1.28, -0.9, 1.5, 3.2], "r²SCAN+rVV10": [0.99, 1.42, -2.3, 0.4, 2.2], "optB88-vdW": [0.75, 1.3, -1.0, 1.4, 3.0], "RPBE": [0.36, 1.35, -1.5, 1.0, 2.7], "bonds_at_the_saddle": "O–C 1.76 Å", "log10_prefactor": 12.8}, {"step": "CO2* → CO2(g)", "times": "14", "rev-vdW-DF2": [0.17, 0.17, 12.3, 12.5, 12.6], "r²SCAN+rVV10": [0.26, 0.26, 11.4, 11.7, 11.9], "optB88-vdW": [0.22, 0.22, 11.8, 12.0, 12.2], "RPBE": [-0.1, 0.0, 13.0, 13.1, 13.1], "log10_prefactor": 14.0}, {"step": "H* + O* → OH*", "times": "22/3", "values": "as above"}, {"step": "2 OH* → H2O* + O*", "times": "11/3", "values": "as above"}, {"step": "H2O* → H2O(g)", "times": "11/3", "values": "as above"}]}]}, "competing_reactions": {"fastest_steps_of_each_reactant_and_ligand": {"Ir(MeCp)(cod)*": [{"step": "Ir(MeCp)(cod)* → Ir(cyclo[CCH2CH2CHCHCH2CH2CH])(MeCp)* + H*", "values": "as above"}, {"step": "Ir(MeCp)(cod)* → Ir(cyclo[C(CH2)CHCHCHCH])(cod)* + H*", "rev-vdW-DF2": [-2.85, 0.61, 6.8, 7.9, 8.7], "r²SCAN+rVV10": [-3.22, 0.57, 7.2, 8.2, 8.9], "optB88-vdW": [-2.68, 0.7, 5.8, 7.1, 8.0], "RPBE": [-1.47, 0.61, 6.7, 7.9, 8.6], "bonds_at_the_saddle": "C–H 1.43 Å", "log10_prefactor": 13.2}, {"step": "Ir(MeCp)(cod)* + O* → Ir(cod)* + cyclo[C(CH3)(O)CHCHCHCH]*", "note": "Its top isn't a converged saddle, but is held where a learned potential's was.", "rev-vdW-DF2": [-2.44, 0.48, 6.5, 7.4, 8.1], "r²SCAN+rVV10": [-2.66, 0.44, 7.0, 7.8, 8.4], "optB88-vdW": [-2.36, 0.45, 6.9, 7.8, 8.4], "RPBE": [-1.72, 1.32, -2.4, 0.1, 1.8], "log10_prefactor": 11.7}, {"step": "Ir(MeCp)(cod)* → Ir(MeCp)(cod)(g)", "rev-vdW-DF2": [1.29, 1.29, 4.1, 6.5, 8.2], "r²SCAN+rVV10": [1.65, 1.65, 0.3, 3.4, 5.6], "optB88-vdW": [1.37, 1.37, 3.3, 5.9, 7.6], "RPBE": [-0.44, 0.0, 13.0, 13.1, 13.1], "log10_prefactor": 17.9}], "N2O*": [{"step": "N2O* → N2* + O*", "values": "as above"}, {"step": "N2O* → N2O(g)", "rev-vdW-DF2": [0.56, 0.56, 10.4, 11.4, 12.1], "r²SCAN+rVV10": [0.74, 0.74, 8.5, 9.8, 10.7], "optB88-vdW": [0.59, 0.59, 10.2, 11.2, 11.9], "RPBE": [-0.26, 0.0, 13.0, 13.1, 13.1], "log10_prefactor": 16.4}, {"step": "N2O* → NO* + N*", "rev-vdW-DF2": [-1.36, 9.9, 10.4, 10.8], "r²SCAN+rVV10": [-1.42, 0.38, 9.1, 9.8, 10.3], "optB88-vdW": [-1.24, 0.37, 9.2, 9.9, 10.4], "RPBE": [-1.17, 0.33, 9.7, 10.3, 10.7], "bonds_at_the_saddle": "N–N 1.82 Å", "log10_prefactor": 13.2}], "(MeCp)*": [{"step": "(MeCp)* → cyclo[C(CH2)CHCHCHCH]* + H*", "rev-vdW-DF2": [-0.49, 0.51, 9.1, 9.9, 10.4], "r²SCAN+rVV10": [-0.62, 0.43, 9.9, 10.5, 11.0], "optB88-vdW": [-0.43, 0.61, 8.0, 9.0, 9.6], "RPBE": [-0.32, 0.66, 7.5, 8.5, 9.3], "bonds_at_the_saddle": "C–H 1.38 Å", "log10_prefactor": 14.3}, {"step": "(MeCp)* + O* → cyclo[C(CH2)CHCHCHCH]* + OH*", "rev-vdW-DF2": [-0.23, 1.1, 2.5, 4.3, 5.6], "r²SCAN+rVV10": [-0.33, 1.15, 2.0, 3.9, 5.2], "optB88-vdW": [-0.18, 1.11, 2.4, 4.3, 5.5], "RPBE": [-0.12, 1.13, 2.2, 4.0, 5.4], "bonds_at_the_saddle": "C–H 1.46 Å, H–O 1.13 Å", "log10_prefactor": 14.0}], "cod*": [{"step": "cod* → cyclo[CCH2CH2CHCHCH2CH2CH]* + H*", "rev-vdW-DF2": [-0.43, 0.13, 12.6, 12.6, 12.6], "r²SCAN+rVV10": [-0.46, 0.09, 13.0, 12.9, 12.9], "optB88-vdW": [-0.35, 0.25, 11.3, 11.5, 11.7], "RPBE": [-0.35, 0.22, 11.5, 11.8, 11.9], "bonds_at_the_saddle": "C–H 1.46 Å", "log10_prefactor": 13.7}, {"step": "cod* + O* → cyclo[CCH2CH2CHCHCH2CH2CH]* + OH*", "rev-vdW-DF2": [-0.17, 0.96, 4.2, 5.8, 6.9], "r²SCAN+rVV10": [-0.17, 1.04, 3.4, 5.1, 6.3], "optB88-vdW": [-0.1, 1.01, 3.7, 5.4, 6.5], "RPBE": [-0.15, 1.02, 3.6, 5.2, 6.4], "bonds_at_the_saddle": "C–H 1.33 Å, H–O 1.28 Å", "log10_prefactor": 14.2}, {"step": "cod* → cod(g)", "rev-vdW-DF2": [2.07, 2.07, -2.9, 0.9, 3.6], "r²SCAN+rVV10": [2.54, 2.54, -7.9, -3.2, 0.1], "optB88-vdW": [1.95, 1.95, -1.6, 2.0, 4.5], "RPBE": [-0.05, 0.0, 13.0, 13.1, 13.1], "log10_prefactor": 19.2}]}, "the_precursor_alone": {"about": "One dose and purge of the precursor on the clean face at 400 °C, in rev-vdW-DF2's simulation.", "gases_given_off_less_taken_up_per_nm2": {"H2(g)": 7.5, "Ir(MeCp)(cod)(g)": -1.3, "cyclo[C(CH2)CHCHCHCH](g)": 0.049}, "left_on_each_nm2": {"CCHCHC*": 2.9, "CCHCHCHC*": 1.3}, "one_of_its_routes": "Ir(MeCp)(cod)(g) → Ir(s) + CCHCHCHC* + 9/4 CCHCHC* + 23/4 H2(g)", "steps": [{"step": "Ir(MeCp)(cod)(g) → Ir(MeCp)(cod)*", "values": "as above"}, {"step": "Ir(MeCp)(cod)* → Ir(cyclo[CCH2CH2CHCHCH2CH2CH])(MeCp)* + H*", "values": "as above"}, {"step": "Ir(cyclo[CCH2CH2CHCHCH2CH2CH])(MeCp)* → Ir(MeCp)* + cyclo[CCH2CH2CHCHCH2CH2CH]*", "values": "as above"}, {"step": "cyclo[CCH2CH2CHCHCH2CH2CH]* → cyclo[CCH2CH2CHCCH2CH2CH]* + H*", "values": "as above"}, {"step": "cyclo[CCH2CH2CHCCH2CH2CH]* → cyclo[CCH2CH2CHCCHCH2CH]* + H*", "values": "as above"}, {"step": "cyclo[CCH2CH2CHCCHCH2CH]* → cyclo[CCCH2CH2CCHCH2CH]* + H*", "values": "as above"}, {"step": "cyclo[CCCH2CH2CCHCH2CH]* → cyclo[CCCH2CH2CCCH2CH]* + H*", "values": "as above"}, {"step": "cyclo[CCCH2CH2CCCH2CH]* → CCH2CH2CCCH2CHC*", "values": "as above"}, {"step": "CCH2CH2CCCH2CHC* → CCH2CH2CCCHCHC* + H*", "values": "as above"}, {"step": "CCH2CH2CCCHCHC* → CCH2CH2C* + CCHCHC*", "values": "as above"}, {"step": "Ir(MeCp)* → Ir(cyclo[C(CH2)CHCHCHCH])* + H*", "values": "as above"}, {"step": "Ir(cyclo[C(CH2)CHCHCHCH])* → Ir* + cyclo[C(CH2)CHCHCHCH]*", "values": "as above"}, {"step": "cyclo[C(CH2)CHCHCHCH]* → cyclo[C(CH)CHCHCHCH]* + H*", "values": "as above"}, {"step": "cyclo[C(CH)CHCHCHCH]* → cyclo[C(C)CHCHCHCH]* + H*", "values": "as above"}, {"step": "cyclo[C(C)CHCHCHCH]* → cyclo[C(C)CCHCHCH]* + H*", "values": "as above"}, {"step": "cyclo[C(C)CCHCHCH]* → CCHCHCHCC*", "values": "as above"}, {"step": "CCHCHCHCC* → CCHCHCHC* + C*", "values": "as above"}, {"step": "CCH2CH2C* → CCH2CHC* + H*", "values": "as above"}, {"step": "CCH2CHC* → CCHCHC* + H*", "values": "as above"}, {"step": "C* + H* → CH*", "times": "1/2", "values": "as above"}, {"step": "CH* + C* → CHC*", "times": "1/4", "values": "as above"}, {"step": "CHC* + CH* → CHCHC*", "times": "1/4", "rev-vdW-DF2": [0.0, 1.27, -0.5, 1.8, 3.4], "r²SCAN+rVV10": [0.08, 1.4, -1.9, 0.7, 2.5], "optB88-vdW": [-0.05, 1.25, -0.3, 2.0, 3.6], "RPBE": [-0.01, 1.27, -0.6, 1.8, 3.4], "bonds_at_the_saddle": "C–C 2.00 Å", "log10_prefactor": 13.0}, {"step": "CHCHC* + C* → CCHCHC*", "times": "1/4", "rev-vdW-DF2": [-0.53, 1.12, 1.2, 3.2, 4.7], "r²SCAN+rVV10": [-0.42, 1.27, -0.4, 1.9, 3.6], "optB88-vdW": [-0.54, 1.12, 1.2, 3.3, 4.7], "RPBE": [-0.57, 1.12, 1.2, 3.3, 4.7], "bonds_at_the_saddle": "C–C 2.13 Å", "log10_prefactor": 13.1}, {"step": "2 H* → H2*", "times": "23/4", "rev-vdW-DF2": [0.96, 1.01, 4.0, 6.0, 7.3], "r²SCAN+rVV10": [1.18, 1.19, 2.2, 4.4, 6.0], "optB88-vdW": [0.88, 0.95, 4.7, 6.5, 7.8], "RPBE": [0.77, 0.93, 4.9, 6.7, 7.9], "bonds_at_the_saddle": "H–H 0.76 Å", "log10_prefactor": 14.9}, {"step": "H2* → H2(g)", "times": "23/4", "rev-vdW-DF2": [0.05, 0.05, 11.1, 11.0, 11.0], "r²SCAN+rVV10": [0.06, 0.06, 11.0, 10.9, 10.9], "optB88-vdW": [0.06, 0.06, 11.0, 10.9, 10.9], "RPBE": [-0.02, 0.0, 11.8, 11.6, 11.5], "log10_prefactor": 11.4}, {"step": "Ir* → Ir(s)", "values": "as above"}]}, "by_thermodynamics": {"about": "Each reactant's most favourable overall reaction by itself or with the film, whatever its rate, among the calculated solids and this network's gases, by rev-vdW-DF2's free energy at 300 °C.", "Ir(MeCp)(cod)": {"reaction": "Ir(MeCp)(cod)(g) → Ir(s) + 37/4 C(s) + 19/4 CH4(g)", "electronic energy, and free energy at 200, 300 and 400 °C with each gas at 1 bar, in eV": {"rev-vdW-DF2": [-5.68, -8.34, -8.84, -9.31], "r²SCAN+rVV10": [-5.86, -8.53, -9.02, -9.5], "optB88-vdW": [-5.87, -8.53, -9.03, -9.5], "RPBE": [-5.0, -7.67, -8.16, -8.64]}, "agreement": "The functionals agree on the sign at 300 °C, where they differ by up to 0.87 eV, or 10% of its mean size."}, "N2O": {"reaction": "1/2 Ir(s) + N2O(g) → 1/2 IrO2(s) + N2(g)", "electronic energy, and free energy at 200, 300 and 400 °C with each gas at 1 bar, in eV": {"rev-vdW-DF2": [-1.68, -1.61, -1.59, -1.57], "r²SCAN+rVV10": [-1.9, -1.83, -1.81, -1.79], "optB88-vdW": [-1.89, -1.82, -1.8, -1.78], "RPBE": [-1.3, -1.23, -1.21, -1.19]}, "agreement": "The functionals agree on the sign at 300 °C, where they differ by up to 0.60 eV, or 37% of its mean size."}}, "decomposition_in_the_gas": {"method": "Single points in Gaussian bases in our DFT code, on PBE0-D3(BJ) structures, for the single steps that a search with the learned potential OrbMol-v2 found likeliest. Saddles have transition-state theory's rates, and bonds that break without one a ceiling, from rejoining at every collision. The rates are for 10 Pa of the vapour in 100 Pa of N2, and are forward ones alone, so less is lost where the products rejoin. Surfaces, chains and routes of several steps aren't counted, and can be far faster. Against 5 measured rates of silanes' and aluminium alkyls' eliminations at high pressure, the rates were off by a mean factor of 18.1 in ωB97M-V, 19.8 in PBE0-D3(BJ) and 86.0 in r²SCAN-D4. As free-energy barriers, in ωB97M-V, 8 differences between them of over 0.2 eV (0.68 on average) were 29% off, and 100% had the right sign. So ωB97M-V missed our pass mark (tenfold, with differences under 50% off and 85% right in sign). No transition metal's rate was checked, nor the slowing at low pressure. These rates aren't in the simulation.", "Ir(MeCp)(cod)": {"fastest_at_400_°C": "Ir(MeCp)(cod) → Ir(cyclo[CH2CH2CHCHCH2CHCHCH])(MeCp) + H", "doubts": ["A cyclic diene can pass its hydrogens to the metal and on to another ligand, or lose them as H2, in several steps, which the total lacks."], "log10 of a ceiling on the calculated channels' forward rate per second at 200, 300 and 400 °C": {"ωB97M-V": [-23.8, -17.2, -12.4], "PBE0-D3(BJ)": [-21.4, -15.3, -10.9], "r²SCAN-D4": [-20.0, -14.2, -10.0], "ωB97M(2)": [-23.6, -16.8, -12.2]}}, "N2O": {"fastest_at_400_°C": "N2O → N2 + O", "doubts": ["Some of these results are doubtful; see the notes after them."], "log10 of a ceiling on the calculated channels' forward rate per second at 200, 300 and 400 °C": {"ωB97M-V": [-8.2, -5.2, -3.2], "PBE0-D3(BJ)": [-12.3, -8.5, -5.9], "r²SCAN-D4": [-14.2, -10.2, -7.3], "ωB97M(2)": [-8.5, -5.5, -3.4], "CCSD(T)": [-7.4, -4.6, -2.6]}, "notes_on_the_results": {"doubts": ["The fastest channel, N2O → N2 + O, needs a change of spin, so its real rate may be lower by many powers of ten."]}}}}, "simulated_growth": {"about": "Simulated every 25 °C. Growth is the metal's atoms a nm² in the last cycle, and counts from 0.15. It's unlimited, as in chemical vapour deposition, if it's over 30 or if a dose of the precursor by itself still deposits over a quarter as much after 200 to 1,900 s of it, on the shared steps, which lack any traps or routes that this cycle's add. That deposit may then still be changing, by tenfold or more. What one reactant deposits otherwise is named at about that share, and etching is a net loss of the metal. Such rates assume an endless supply of gas. Self-limited growth needn't be saturated, since the cycle may clear the residues that stop a reactant by itself. A window is where growth is self-limited, the metal's share of the deposit is within 9 at.% of the film's, the precursor doesn't go on depositing with its residues, and no foreign solid is named. One is named only if it's favoured at the end of every dose (in unlimited growth, of the precursor's), among the elements and the incomplete set of compounds, nearly all binary, that were calculated. The face also has to hold over one atom a nm² of each of its foreign elements, even if only in whole ligands, so a solid may be favoured within a window too. Of several, the one that gains most for each of its atoms is named, though another may be more stable. Where the cycles swing, and no solid passes that test in all of them, one that passes it in over half of them is named. Wherever growth passed those tests as self-limited, up to five cycles were also run with the precursor's dose 100 times as long, and likewise with that of any co-reactant with Al or Zn. The precursor's part of a deposit is its metal, and that co-reactant's is all the rest. Unless that part was then under 4.5 atoms a nm², or under 7.5 times the usual growth, whole runs followed with the dose 10 and 100 times as long, and one that swings gives its mean. A rise from one length to the next is steep if each usual dose's length adds over 0.15 atoms a nm², and over a quarter of the usual growth. Growth doesn't count as self-limited where that part passes 45 atoms a nm² (80 for the precursor on a metal, with a co-reactant of Si or B, or with one of Al or Zn where the precursor alone deposits under 0.15) with or after a steep rise, even if it then levels off. Where the hundredfold dose gave under 45, but over 13.5 and over 22.5 times the usual growth, a dose 1,000 times as long was run too, which counts only if its own rise is steep. All those runs start from the clean face, which a longer dose can poison sooner, so a rise can be missed. The amounts are given up to 400 °C, and not for the further runs. All four functionals put every checked deposition from a halide, a carbonyl or RuO4 too far uphill, by about half of its enthalpy's mean size, so a lack of growth, or etching, may be false even where they agree.", "doubt": "The precursor's carbon has no sink in the model's main runs, so any that stays shuts the face, and limits the growth by assumption. A lack of deposition by the precursor alone, or a window's upper end, is therefore no sign that it's stable. In the other limit, if its carbon can also become graphite with no barrier, which may be too easy, the precursor alone first goes on depositing at 400 °C in rev-vdW-DF2. Only bare C atoms and chains become graphite, so any other fragments can jam the face, and delay that by over 100 K. IrO3 leaves as fast as its vapour pressure in the model allows at 350 to 400 °C in rev-vdW-DF2; 500 to 625 °C in r²SCAN+rVV10; 350 to 475 °C in optB88-vdW. That rate is an upper bound, and the pressure can be several powers of ten off, so any etching, onset or end of growth there is unsure. Up to 400 °C the film is etched as IrO3 in only some functionals (400 °C in rev-vdW-DF2; 400 °C in optB88-vdW; 350 to 400 °C in RPBE), so that may be their error. At 350 °C that gas's vapour pressure is about 1e-5 Pa in rev-vdW-DF2, 1e-10 Pa in r²SCAN+rVV10, 1e-6 Pa in optB88-vdW and 1e6 Pa in RPBE. Whether rev-vdW-DF2 has a window rests on which adsorbates are assumed to crowd each other.", "rev-vdW-DF2": {"outcomes": {"50 to 275 °C": "no growth of Ir, with solid C favoured", "300 °C": "self-limited growth, with solid C favoured", "325 to 375 °C": "self-limited growth", "400 to 650 °C": "etching"}, "°C": [100, 150, 200, 250, 300, 350, 400], "Ir in a cycle": [0, 0, 0, 0, 0.44, 1.0, -1.2], "Ir from the precursor alone, with no sink for its carbon": [0, 0, 0, 0.013, 0, 0, 0], "Ir from the precursor alone, if its residues can form solids, and its carbon graphite, with no barrier": [0, 0, 0, 0.013, 0, 0, 0.7], "C left in broken ligands by its first dose": [12, 12, 12, 12, 15, 18, 18], "at_275_°C_where_the_cycles_give_no_growth": {"left_on_each_nm2": {"O*": 7.6, "CCHCHC*": 3.2, "Ir(cyclo[CCH2CH2CHCHCH2CH2CH])(MeCp)*": 0.3, "C*": 0.15}, "most_limiting_step": "CCHCHC* → CHCHC* + C*, in the dose and purge of N2O. Its barrier on the bare face is 1.65 eV. Made ten times faster both ways, it raises the growth a few cycles later from 0.085 to 0.25, the most of 50 tried that pile up no residue. Over the last 20 of 200 more cycles the mean growth is 0.25 with that haste, and 0.085 without."}}, "r²SCAN+rVV10": {"outcomes": {"50 to 300 °C": "no growth of Ir, with solid C favoured", "325 °C": "self-limited growth, with solid C favoured", "350 to 550 °C": "self-limited growth", "575 to 650 °C": "etching"}, "°C": [100, 150, 200, 250, 300, 350, 400], "Ir in a cycle": [0, 0, 0, 0.0086, 0.12, 1.3, 1.3], "Ir from the precursor alone, with no sink for its carbon": [0, 0, 0, 0, 0, 0, 0], "Ir from the precursor alone, if its residues can form solids, and its carbon graphite, with no barrier": [0, 0, 0, 0.005, 0, 0, 0.67], "C left in broken ligands by its first dose": [12, 12, 12, 12, 13, 18, 18], "at_300_°C_where_the_cycles_give_no_growth": {"left_on_each_nm2": {"O*": 8.0, "CCHCHC*": 3.2, "Ir(cyclo[CCH2CH2CHCHCH2CH2CH])(MeCp)*": 0.25, "C*": 0.22}, "most_limiting_step": "CCHCHC* → CHCHC* + C*, in the dose and purge of N2O. Its barrier on the bare face is 1.69 eV. Made ten times faster both ways, it raises the growth a few cycles later from 0.12 to 0.34, the most of 47 tried that pile up no residue. Over the last 20 of 200 more cycles the mean growth is 0.34 with that haste, and 0.12 without."}}, "optB88-vdW": {"outcomes": {"50 to 275 °C": "no growth of Ir, with solid C favoured", "300 °C": "self-limited growth, with solid C favoured", "325 to 375 °C": "self-limited growth", "400 to 650 °C": "etching"}, "°C": [100, 150, 200, 250, 300, 350, 400], "Ir in a cycle": [0, 0, 0, 0, 0.57, 1.4, -0.51], "Ir from the precursor alone, with no sink for its carbon": [0, 0, 0, 0.015, 0, 0, 0], "Ir from the precursor alone, if its residues can form solids, and its carbon graphite, with no barrier": [0, 0, 0, 0.017, 0, 0, 0], "C left in broken ligands by its first dose": [12, 12, 12, 13, 19, 20, 20], "at_275_°C_where_the_cycles_give_no_growth": {"left_on_each_nm2": {"O*": 7.6, "CCHCHC*": 3.6, "C*": 0.12, "CCH2CH2CCCHCHC*": 0.09}, "most_limiting_step": "CCHCHC* → CHCHC* + C*, in the dose and purge of N2O. Its barrier on the bare face is 1.65 eV. Made ten times faster both ways, it raises the growth a few cycles later from 0.1 to 0.47, the most of 62 tried that pile up no residue. Over the last 20 of 200 more cycles the mean growth is 0.47 with that haste, and 0.1 without."}}, "RPBE": {"outcomes": {"50 to 325 °C": "no growth of Ir", "350 to 650 °C": "etching"}, "°C": [100, 150, 200, 250, 300, 350, 400], "Ir in a cycle": [0, 0, 0, -0.016, -0.075, -0.27, -0.83], "Ir from the precursor alone, with no sink for its carbon": [0, 0, 0, 0, 0, 0, 0], "Ir from the precursor alone, if its residues can form solids, and its carbon graphite, with no barrier": [0, 0, 0, 0, 0, 0, 0], "C left in broken ligands by its first dose": [0, 0, 0, 0, 0, 0, 0], "at_325_°C_where_the_cycles_give_no_growth": {"left_on_each_nm2": {"O*": 3.9}}}, "rev-vdW-DF2, if every adsorbate crowds every other": {"50 to 375 °C": "no growth of Ir, with solid C favoured", "400 to 475 °C": "etching, with solid C favoured", "500 to 650 °C": "etching"}}, "one_simulated_cycle": {"about": "Cycle 4 of rev-vdW-DF2's simulation at 350 °C, on each nm². Only the largest amounts are given.", "doses": [{"dose": "Ir(MeCp)(cod)", "gases_given_off_less_taken_up": {"H2O(g)": 5.6, "H2(g)": 2.1, "Ir(MeCp)(cod)(g)": -1.3, "CO2(g)": 0.34, "CO(g)": 0.041, "cyclo[C(CH2)CHCHCHCH](g)": 0.022, "HCN(g)": 0.0062}, "left_after_its_purge": {"CCHCHC*": 2.6, "O*": 1.5, "CCHCHCHC*": 1.3, "CHCCHC*": 0.18, "CCHC*": 0.11}}, {"dose": "N2O", "gases_given_off_less_taken_up": {"N2O(g)": -50, "N2(g)": 50, "CO2(g)": 18, "H2O(g)": 4.9, "O2(g)": 0.75, "IrO3(g)": 0.3, "NO(g)": 0.023}, "left_after_its_purge": {"O*": 7.8}}]}, "simulated_window_up_to_400_°C": {"rev-vdW-DF2": "325 to 375 °C", "r²SCAN+rVV10": "350 to 400 °C", "optB88-vdW": "325 to 375 °C", "RPBE": "none", "agreement": "The functionals disagree on whether there is one.", "rev-vdW-DF2, if every adsorbate crowds every other": "none", "rev-vdW-DF2, if the steps whose tops weren't found have no barrier": "325 to 375 °C", "what the precursor's own deposition leaves of each window if its carbon can also become graphite with no barrier": {"rev-vdW-DF2": "325 to 375 °C", "r²SCAN+rVV10": "350 to 375 °C", "optB88-vdW": "325 to 375 °C"}, "caveat": "Within rev-vdW-DF2's window, a long dose of the precursor by itself favours solid C. It might go on decomposing on that solid, which the model can't show, so a real window may end far lower.", "solids_within_a_cycle": "At 350 °C rev-vdW-DF2 favours solid C after Ir(MeCp)(cod), by 0.85 eV an atom; and IrO2 after N2O, by 0.17 eV an atom. The model keeps such atoms on top, for another dose to remove, so a real film may be less pure, or that solid.", "self-limited growth, without the window's other conditions": {"rev-vdW-DF2": "300 to 375 °C", "r²SCAN+rVV10": "325 to 400 °C", "optB88-vdW": "300 to 375 °C", "RPBE": "none"}}}